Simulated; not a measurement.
{"material": "amorphous Si₆₉B₃₁ oxide", "family": "silicate glasses and oxynitrides", "design": {"base": "Si", "second": "B", "second_percent": 31, "third": null, "third_percent": 0, "fourth": null, "fourth_percent": 0, "nitrogen": 0}, "nominal_atomic_percent": {"B": 10.9, "O": 64.85, "Si": 24.25}, "method": "One cell of this glass, which learned potentials quenched from the melt and DFT then relaxed. One cell's values scatter about the glass's. Springs kept the hot anions from pairing. So fast a quench leaves more disorder than a real glass has, and the composition may really crystallise or unmix. VASP then calculated the cells in r²SCAN+rVV10 at one k-point, without spin. A cell counts as relaxed if no force is over 0.15 eV/Å. A learned potential proposes how the ions follow a strain or a field, and directions in which it slides are pinned. That can leave one cell's modulus a fifth too high. The moduli are Voigt's averages, an upper bound. Neighbours are counted within 1.32 times the cation's usual distance to its three nearest anions, and their means are over the cations. The mean bond length averages each kind of bond's median. The formation energy is from the elements' crystals and molecules, whose runs had their own cutoff and k-meshes, with no correction. The electrons' responses are plain r²SCAN's. The spectrum is of independent electrons on a finer mesh, with the empty bands raised by HSE06's shift. Tauc's line is fitted where α is 30,000 to 200,000 per cm, and no gap is given where it ends well below the cells' lowest transitions. The index is at 633 nm, from ε∞ in a finite field, with that spectrum's dispersion.", "check_against_measurements": {"summary": "Against measurements on dense films and bulk glasses of oxides and oxynitrides, this method's mean error, and its root-mean-square error in a change, were: density 1% low and 5% (45 cases); Young's modulus 18% low and 21% (29 cases); index 1% high and 3% (34 cases); dielectric constant κ 3% low and 37% (76 cases); Tauc gap 13% low and 23% (31 cases, and 1 with no value). Over amorphous materials of all sorts, they were 1% high and 2% for 50 bond lengths, and 1% high and 13% for 53 coordination numbers. No formation energy or thermal conductivity was compared.", "properties": {"density": {"bar": "met", "least_change_taken_as_resolved": "12%"}, "Young's modulus": {"bar": "missed, with an error in a change of 21% (23% among films), against a bar of 11% and 64% for predicting no change", "least_change_taken_as_resolved": "26%"}, "refractive index": {"bar": "missed, with an error in a change of 4.1% among films, against a bar of 3.5% and 19% for predicting no change", "least_change_taken_as_resolved": "7%"}, "dielectric constant κ": {"bar": "missed, with an error in a change of 37% (45% among films), against a bar of 15% and 90% for predicting no change", "least_change_taken_as_resolved": "57%"}, "Tauc gap": {"bar": "missed, with an error in a change of 23%, against a bar of 9% and 39% for predicting no change", "least_change_taken_as_resolved": "26%"}, "mean bond length": {"bar": "missed, with an error in a change of 2.7% among films, against a bar of 2% and 22% for predicting no change", "least_change_taken_as_resolved": "4%"}, "mean coordination number": {"bar": "missed, with an error in a change of 13% (15% among films), against a bar of 10% and 69% for predicting no change", "least_change_taken_as_resolved": "17%"}}}, "atoms_in_the_cell": {"B": 10, "O": 63, "Si": 24}, "density_g_per_cm3": 2.091, "youngs_modulus_gpa": 50.172, "mean_coordination": 3.706, "mean_bond_length_angstrom": 1.558, "formation_energy_ev_per_atom": -2.87, "static_dielectric_constant": 3.608, "refractive_index": 1.454, "tauc_gap_ev": 8.533, "bulk_modulus_gpa": 27.526, "shear_modulus_gpa": 20.971, "electronic_dielectric_constant": 2.093, "hse06_gap_between_levels_at_gamma_ev": 7.507, "failures": [], "structure_from_the_learned_potential": {"cubic_cell_side_angstrom": 11.231, "positions_angstrom": {"B": [[7.815, 8.262, 7.873], [0.075, 5.157, 7.443], [3.456, 4.675, 4.27], [5.227, 0.299, 6.01], [2.56, 6.191, 5.959], [5.433, 10.858, 2.039], [1.774, 4.688, 9.198], [8.611, 9.009, 0.785], [7.286, 9.421, 9.905], [5.812, 2.151, 4.463]], "O": [[0.665, 2.781, 4.306], [4.75, 5.058, 4.4], [6.534, 0.434, 1.848], [8.768, 11.137, 6.507], [2.009, 2.095, 6.411], [7.74, 9.628, 11.165], [0.718, 5.338, 8.627], [7.866, 5.293, 0.052], [7.533, 6.985, 8.255], [1.125, 8.165, 0.075], [2.956, 5.366, 9.347], [1.638, 7.152, 6.244], [3.598, 8.947, 10.808], [8.775, 1.847, 8.248], [8.994, 6.681, 2.944], [2.062, 1.356, 2.546], [1.619, 3.402, 9.603], [6.163, 10.698, 6.523], [10.6, 1.701, 6.329], [7.805, 8.653, 6.574], [3.558, 5.884, 6.841], [11.209, 6.03, 0.769], [2.474, 5.48, 4.798], [3.13, 3.534, 3.602], [4.186, 2.92, 9.548], [8.322, 9.124, 2.115], [0.296, 4.091, 6.63], [8.019, 4.405, 8.171], [6.575, 5.555, 6.265], [6.12, 3.063, 5.448], [10.529, 6.202, 7.01], [5.926, 9.487, 9.677], [1.446, 9.767, 9.363], [11.172, 8.049, 2.455], [8.125, 9.167, 8.864], [6.454, 6.266, 1.906], [6.737, 2.789, 9.724], [9.788, 4.092, 1.608], [5.502, 5.297, 8.549], [1.653, 10.726, 6.932], [4.083, 0.494, 6.695], [5.358, 4.703, 11.19], [4.289, 7.59, 8.733], [7.672, 2.833, 1.236], [6.881, 7.753, 3.901], [11.159, 8.792, 7.335], [4.168, 0.02, 1.72], [1.872, 10.575, 0.695], [5.925, 2.574, 3.175], [7.642, 10.174, 4.391], [10.684, 11.193, 8.318], [9.211, 3.325, 10.342], [5.801, 7.232, 10.874], [11.204, 5.587, 3.375], [10.567, 7.734, 4.953], [7.332, 5.005, 3.959], [2.678, 1.682, 0.083], [5.241, 2.272, 0.599], [9.692, 8.302, 0.313], [5.423, 0.892, 4.773], [5.679, 9.636, 2.586], [1.13, 3.781, 1.901], [2.552, 1.074, 8.763]], "Si": [[11.083, 7.654, 0.882], [4.057, 6.035, 8.372], [1.737, 2.85, 3.09], [10.472, 7.037, 3.508], [0.054, 7.497, 6.386], [6.367, 2.038, 1.72], [2.59, 0.792, 7.172], [7.123, 9.207, 3.213], [7.428, 6.411, 3.183], [7.611, 10.167, 5.999], [2.726, 0.594, 1.273], [4.882, 8.312, 10.06], [8.64, 3.912, 0.513], [6.175, 4.638, 5.017], [6.368, 5.892, 0.354], [0.576, 2.674, 5.913], [0.616, 10.093, 8.021], [2.747, 2.256, 9.832], [6.939, 5.552, 7.815], [2.031, 9.393, 10.826], [8.198, 3.081, 9.094], [5.409, 3.221, 10.534], [9.71, 0.86, 7.378], [11.163, 4.867, 1.91]]}}, "structure_relaxed_by_dft": {"cubic_cell_side_angstrom": 11.245, "positions_angstrom": {"B": [[7.841, 8.272, 7.876], [0.077, 5.165, 7.459], [3.46, 4.678, 4.274], [5.226, 0.296, 6.033], [2.555, 6.193, 5.965], [5.443, 10.873, 2.032], [1.776, 4.702, 9.228], [8.631, 9.014, 0.79], [7.306, 9.423, 9.915], [5.81, 2.15, 4.468]], "O": [[0.672, 2.787, 4.316], [4.755, 5.068, 4.406], [6.546, 0.439, 1.834], [8.767, 11.172, 6.509], [2.013, 2.094, 6.418], [7.751, 9.623, 11.181], [0.72, 5.343, 8.644], [7.876, 5.309, 0.046], [7.537, 6.998, 8.254], [1.142, 8.171, 0.089], [2.965, 5.375, 9.362], [1.625, 7.148, 6.25], [3.602, 8.967, 10.797], [8.791, 1.858, 8.261], [9.005, 6.685, 2.945], [2.06, 1.357, 2.549], [1.619, 3.418, 9.651], [6.168, 10.698, 6.53], [10.617, 1.713, 6.346], [7.842, 8.673, 6.576], [3.549, 5.883, 6.853], [11.236, 6.034, 0.777], [2.473, 5.476, 4.803], [3.138, 3.53, 3.61], [4.185, 2.924, 9.558], [8.336, 9.126, 2.121], [0.312, 4.102, 6.642], [8.031, 4.416, 8.182], [6.591, 5.558, 6.264], [6.123, 3.071, 5.446], [10.539, 6.208, 7.024], [5.945, 9.485, 9.679], [1.429, 9.773, 9.38], [11.188, 8.052, 2.461], [8.147, 9.175, 8.873], [6.471, 6.287, 1.899], [6.745, 2.802, 9.728], [9.799, 4.104, 1.61], [5.51, 5.303, 8.549], [1.659, 10.738, 6.952], [4.09, 0.497, 6.733], [5.371, 4.709, 11.194], [4.298, 7.597, 8.731], [7.67, 2.859, 1.238], [6.89, 7.758, 3.908], [11.171, 8.803, 7.34], [4.174, 0.025, 1.731], [1.882, 10.588, 0.69], [5.919, 2.563, 3.173], [7.647, 10.184, 4.394], [10.689, 11.205, 8.322], [9.218, 3.334, 10.357], [5.793, 7.239, 10.881], [11.213, 5.592, 3.384], [10.572, 7.739, 4.961], [7.331, 5.007, 3.949], [2.691, 1.682, 0.091], [5.249, 2.278, 0.593], [9.716, 8.308, 0.318], [5.413, 0.898, 4.799], [5.696, 9.649, 2.583], [1.135, 3.786, 1.91], [2.533, 1.089, 8.781]], "Si": [[11.106, 7.659, 0.885], [4.061, 6.039, 8.377], [1.743, 2.851, 3.097], [10.48, 7.044, 3.516], [0.045, 7.503, 6.395], [6.374, 2.045, 1.717], [2.592, 0.795, 7.193], [7.137, 9.213, 3.215], [7.437, 6.419, 3.184], [7.621, 10.184, 6.004], [2.733, 0.594, 1.279], [4.888, 8.323, 10.058], [8.65, 3.928, 0.514], [6.181, 4.645, 5.017], [6.373, 5.904, 0.348], [0.58, 2.685, 5.926], [0.61, 10.104, 8.03], [2.745, 2.264, 9.856], [6.949, 5.562, 7.818], [2.033, 9.403, 10.836], [8.209, 3.092, 9.104], [5.413, 3.225, 10.539], [9.718, 0.868, 7.385], [11.18, 4.87, 1.919]]}}, "run_times": ["melt and quench on the learned potential PET-MAD-S 1.6, 4 runs (97 to 102 atoms): 2,838 to 7,088 s each on 4 vCPUs (AMD EPYC, Intel Xeon).", "r²SCAN+rVV10 relaxation in VASP, 6 runs (97 to 102 atoms): 223 to 1,832 s each on 16 vCPUs (AMD EPYC, Intel Xeon).", "r²SCAN response to a field in VASP, 4 runs (97 to 102 atoms): 559 to 1,445 s each on 16 vCPUs (AMD EPYC, Intel Xeon).", "r²SCAN response to a field in VASP (again, by damped steps, as the Born charges had missed their sum rule), 3 runs (97 to 102 atoms): 922 to 1,291 s each on 16 vCPUs (AMD EPYC, Intel Xeon).", "r²SCAN+rVV10 force constants in VASP, 4 runs (97 to 102 atoms): 431 to 1,774 s each on 16 vCPUs (AMD EPYC, Intel Xeon).", "r²SCAN+rVV10 elastic constants in VASP, 6 runs (97 to 102 atoms): 643 to 1,110 s each on 16 vCPUs (AMD EPYC, Intel Xeon).", "HSE06 levels in VASP, 4 runs (97 to 102 atoms): 81 to 156 s each on 16 vCPUs (AMD EPYC).", "r²SCAN optical spectrum in VASP, 4 runs (97 to 102 atoms): 395 to 621 s each on 16 vCPUs (AMD EPYC, Intel Xeon).", "melt and quench on the learned potential PET-MAD-S 1.6 (with VASP's single points, to correct its pressure), 2 runs (97 to 102 atoms): 2,573 to 3,877 s each on 4 vCPUs (Intel Xeon)."]}